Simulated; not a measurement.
{"step": "C2H2* → CHC* + H*", "face": "CoAl(110)", "about": "Part of a network of reactions for the thermal atomic layer deposition of CoAl on itself. The slab was cut from the crystal at rev-vdW-DF2's lattice (a = 2.839 Å), and is 6.2 Å thick, with its lowest 50% of atoms held and Al and Co outermost. It's the face that NiAl and RhAl have lowest in rev-vdW-DF2, and its surface energy is 5% above that of CoAl's own lowest, (210), at the middle of the film's range of chemical potentials. In rev-vdW-DF2's tests of this slab with Cl, CO and an adatom, a finer k-mesh than the energies' moved an energy of adsorption by up to 0.02 eV (0.8%), a wider cell (where the site was the same) by 0.006 eV (0.3%), and more held layers by 0.04 eV (1.9%), where the percentages are of those energies' mean size. The clean slab has no moment in rev-vdW-DF2, but r²SCAN+rVV10 has a magnetic state that is 41 meV an atom lower, which isn't used.", "method": "Plane-wave PAW DFT in our DFT code. rev-vdW-DF2 made the structures and vibrations, from starts that learned potentials proposed, and r²SCAN+rVV10, optB88-vdW and RPBE are single points on those structures. optB88-vdW is close kin to rev-vdW-DF2, so their agreement shows little, and RPBE has no dispersion, so it binds large fragments too weakly. A star marks what is adsorbed. Each fragment is alone in its cell on a clean face, where a film that grows is crowded and rough. Energies are electronic, with no zero-point energy unless they say so. The slab is Al32Co32, with its lowest 32 atoms held, in a cell of 0.91 nm² by 22.5 Å, with a dipole correction. Its k-mesh is 2×2 shifted for structures and 3×3 shifted for energies, which are extrapolated from a Gaussian smearing of 0.2 eV. Each energy had a search for lower electronic states. rev-vdW-DF2's also tested for a magnet, and the other methods have spin only where it found one. Wavenumbers are with the slab held still, so by the reduced mass the stretch of a bond to one of its atoms is too low, by up to about half where that atom is much the lighter. Reactants and products are each at their lowest found, and apart, from runs that aren't among those timed here. Free molecules and solids were relaxed in rev-vdW-DF2 too, in cells and meshes of their own, and each method has one cutoff for them and the slab. Atoms count as bonded within 1.22 times the sum of their covalent radii plus 0.1 Å, and hollows of different stacking aren't told apart.", "search": "The learned potential PET-MAD began 18 scans and 40 guesses with the bonds half made, and refined the lowest, which it also tried at 24 other places. Another learned potential climbed from 32 copies of the lowest tops. DFT tried 2 of the lowest paths, and a lower one may exist. Moves between sites and conformers are taken to be faster than the step. One calculator jumped between all these structures, which is the likely cause of any warning on its trajectory's energy.", "known_errors": ["Against 15 barriers of small molecules on Ru, Rh, Ir and NiAl, derived from measurements (three are those of functionals that match molecular beams, one of them RPBE), the mean absolute error was 0.41 eV (46% of the mean size) in rev-vdW-DF2, 0.50 (55%) in r²SCAN+rVV10, 0.35 (39%) in optB88-vdW and 0.16 (18%) in RPBE. On average rev-vdW-DF2 put the 7 from the gas 0.56 eV (77%) too low, the 5 splittings on the surface 0.29 eV (31%) too low and the 3 recombinations 0.28 eV (22%) too high. In rev-vdW-DF2, 29 differences between them of over 0.2 eV (0.87 on average) were 58% off, and 86% had the right sign. So rev-vdW-DF2 missed our pass mark (0.2 eV and 25%, with differences under 50% off and 85% right in sign). RPBE met it. Trends between faces are barely tested. No measured case had a halogen, a precursor or a large ligand, or was on Mo or a silicide.", "A random 162 steps were searched again on PET-MAD alone, about three times as hard and from another seed. In rev-vdW-DF2 its top was over 0.1 eV lower (about 14% of a typical barrier) in 24, and that much higher in 11. Only 10 of the lower ones were converged saddles that lead to the products, and those were at most 0.5 eV lower.", "As a test of the program alone, VASP made r²SCAN+rVV10 single points on the same structures for 1099 steps of smaller fragments without spin. Its barriers differed from our DFT code's by a mean 0.004 eV (0.6% of their mean size), and by at most 0.03."], "outcome": "The top is a saddle that was converged on DFT's forces, with a negative curvature along its mode. DFT relaxations from its two sides gave the structures before and after it. Those could stop at 0.05 eV/Å, so either may be a shelf and no true minimum.", "top_above_the_reactants_eV": {"rev-vdW-DF2": 1.17, "r²SCAN+rVV10": 1.26, "optB88-vdW": 1.21, "RPBE": 1.18, "range": "0.09 eV, 7% of their mean size (0.09 eV without RPBE)"}, "top_above_the_free_molecule_eV": {"rev-vdW-DF2": -1.89, "r²SCAN+rVV10": -2.22, "optB88-vdW": -1.7, "RPBE": -1.14, "range": "1.08 eV, 62% of their mean size (0.52 eV without RPBE)", "signs": "agree"}, "reaction_energy_eV": {"rev-vdW-DF2": 0.25, "r²SCAN+rVV10": 0.3, "optB88-vdW": 0.25, "RPBE": 0.32, "range": "0.07 eV, 25% of their mean size (0.05 eV without RPBE)", "signs": "agree"}, "rates": {"about": "By transition-state theory, at kT/h over the highest in free energy of the top and the two sides, with no tunnelling, diffusion or count of equivalent paths. Where two fragments meet, a constant is per site, and is to be multiplied by both coverages. The adsorbate's atoms vibrate harmonically on a rigid slab, with imaginary modes and those under 50 cm⁻¹ raised to that, which understates the entropy of what is loosely bound.", "°C": [200, 300, 400], "forward": {"rev-vdW-DF2_zero_point_change_to_the_top_eV": -0.17, "rev-vdW-DF2_prefactor_over_the_top_at_300_°C_per_s": "4.0e+13", "log10_rate_constant_per_s": {"rev-vdW-DF2": [2.8, 4.8, 6.2], "r²SCAN+rVV10": [1.9, 4.0, 5.5], "optB88-vdW": [2.4, 4.5, 5.9], "RPBE": [2.7, 4.7, 6.2], "range": [0.9, 0.8, 0.7], "range_without_RPBE": [0.9, 0.8, 0.7]}}, "backward": {"rev-vdW-DF2_zero_point_change_to_the_top_eV": -0.03, "rev-vdW-DF2_prefactor_over_the_top_at_300_°C_per_s": "2.2e+13", "log10_rate_constant_per_s": {"rev-vdW-DF2": [3.8, 5.5, 6.8], "r²SCAN+rVV10": [3.4, 5.2, 6.5], "optB88-vdW": [3.4, 5.2, 6.5], "RPBE": [4.5, 6.1, 7.3], "range": [1.1, 0.9, 0.8], "range_without_RPBE": [0.4, 0.3, 0.3]}}, "from_the_gas": {"about": "Of an ideal gas that is trapped at every collision, and then either leaves or takes this step, on 15 sites a nm².", "collisions_per_site_and_s_at_10_Pa": [16000.0, 14000.0, 13000.0], "log10_chance_per_collision": {"rev-vdW-DF2": [0.0, 0.0, 0.0], "r²SCAN+rVV10": [0.0, 0.0, 0.0], "optB88-vdW": [0.0, 0.0, 0.0], "RPBE": [0.0, 0.0, 0.0], "range": [0.0, 0.0, 0.0], "range_without_RPBE": [0.0, 0.0, 0.0]}}}, "in_rev-vdW-DF2": {"apart": {"C2H2*": "C to 1 Al and 2 Co (×2)", "CHC*": "C to 1 Al and 2 Co (×2)", "H*": "H to 2 Co"}, "along_the_path": {"before": {"eV_against_the_top_on_the_structures_mesh": -0.64, "parting_C1–H2_Å": 1.1, "bonded": "C to 1 Al and 2 Co; C to 2 Al and 1 Co"}, "top": {"eV_against_the_top_on_the_structures_mesh": 0.0, "parting_C1–H2_Å": 1.58, "bonded": "C to 1 Al and 2 Co; H to 1 Co; C to 1 Al and 1 Co"}, "after": {"eV_against_the_top_on_the_structures_mesh": -0.72, "parting_C1–H2_Å": 2.8, "bonded": "C to 1 Al and 2 Co; H to 2 Co; C to 1 Al and 1 Co"}}, "at_the_top": {"bonds_to_the_slab_Å": {"C1–Co(s)": [1.79, 2.03], "C1–Al(s)": [2.15], "H2–Co(s)": [1.53], "C3–Co(s)": [2.02], "C3–Al(s)": [2.43]}, "own_bonds_Å": {"C1–C3": 1.31, "C3–H4": 1.08}, "bader_charge_e": -1.0, "bader_charges_e": {"C1": -0.72, "H2": -0.03, "C3": -0.38, "H4": 0.12}, "work_function_eV": {"clean": 5.0, "with_it": 4.57}, "d_band_centre_of_the_bonded_atoms_when_clean_eV": -0.72, "largest_move_of_a_slab_atom_Å": 0.17, "wavenumbers_cm-1": "818i 123 251 294 386 434 513 598 826 1578 1821 3168", "structure_Å": "C1 0.00 0.00 1.15; H2 -0.24 -1.53 1.45; C3 0.32 1.14 1.71; H4 0.30 1.68 2.64; Al(s) -1.39 1.14 -0.02; Co(s) 1.25 1.01 -0.09; Co(s) -0.41 -1.26 -0.05"}}, "notes": ["No barrier was sought between the gas and its adsorbed state."], "run_times": ["a search for a fragment's poses with the learned potential PET-MAD (68 atoms): 142 s on 16 vCPUs (AMD EPYC).", "a search for a step's saddles with the learned potential PET-MAD (68 atoms): 663 s on 16 vCPUs (AMD EPYC).", "rev-vdW-DF2 search for a saddle and its ends in our DFT code, with the learned potential PET-MAD choosing the steps (68 atoms): 567 s on 16 vCPUs (AMD EPYC).", "rev-vdW-DF2 relaxation of a slab in our DFT code (64 atoms): 17 s on 16 vCPUs (AMD EPYC).", "rev-vdW-DF2 single point on a slab in our DFT code, with a search for lower electronic states, 3 runs (64 to 68 atoms): 11 to 416 s each on 16 vCPUs (AMD EPYC).", "r²SCAN+rVV10 single point on a slab in our DFT code, with a search for lower electronic states, 2 runs (64 to 68 atoms): 62 to 119 s each on 16 vCPUs (AMD EPYC).", "optB88-vdW single point on a slab in our DFT code, with a search for lower electronic states, 2 runs (64 to 68 atoms): 23 to 40 s each on 16 vCPUs (AMD EPYC).", "RPBE single point on a slab in our DFT code, with a search for lower electronic states, 2 runs (64 to 68 atoms): 15 to 20 s each on 16 vCPUs (AMD EPYC).", "searches for saddles and their ends with a learned potential, and not DFT (68 atoms): 18 s on one shared H100.", "rev-vdW-DF2 force constants of an adsorbate by finite differences in our DFT code (68 atoms): 303 s on 16 vCPUs (AMD EPYC)."]}